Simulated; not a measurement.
{"formula": "Na4NiIn3O8", "space_group": "R-3m", "property": "magnetic ground state among collinear orders", "method": {"name": "r²SCAN+U (U = 2.4 eV on Ni)", "program": "dft", "known_error": "On oxides and halides with a U in our tests, it told rightly whether a magnet has a net moment or is an antiferromagnet in 158 of 184, missed measured ordered moments by 0.3 μB on average, and gave an order to 10 of 11 that really have none. Its competing phases and elements may have used any of our builds. Put on one zero, their energies agreed within 0.13 meV per atom in nine of ten, but about one magnetic run in fifty ended in another state."}, "notes": ["The moments are spins alone, and a site's is that within a sphere whose radius is about 0.4 of its atom's shortest bond.", "A label such as O2 counts that element's sites, in the structure's order.", "The polarisation is averaged over about 0.1 eV."], "caution": "Some of these results are doubtful; see the notes after them.", "values": {"magnetic_order": "ferromagnetic", "kind_of_order_is_decided_in_this_method": true, "net_moment_μB_per_formula_unit": 1.0, "magnetisation_T": 0.062, "site_moments_μB": {"Ni": 1.36, "O2": -0.07}, "spin_polarisation_at_fermi_level_percent": 100, "whole_band_gap_of_the_insulating_spin_eV": 3.11, "list_of_orders": [{"order": "parallel spins", "energy_meV_per_magnetic_atom": 0}, {"order": "spins opposed in none of the Ni–Ni pairs at 6.35 Å and all at 6.53 Å", "energy_meV_per_magnetic_atom": 6.1}, {"order": "spins opposed in 1/3 of the Ni–Ni pairs at 6.35 Å and 1/6 at 6.53 Å", "energy_meV_per_magnetic_atom": 30}, {"order": "spins opposed in 2/3 of the Ni–Ni pairs at 6.35 Å and 1/3 at 6.53 Å", "energy_meV_per_magnetic_atom": 63}]}, "structure": {"cell": {"a": 6.354, "c": 16.217}, "sites": [["Na", "3a", 0, 0, 0], ["Na", "9e", 0.5, 0, 0], ["Ni", "3b", 0, 0, 0.5], ["In", "9d", 0.5, 0, 0.5], ["O", "6c", 0, 0, 0.2391], ["O", "18h", 0.1592, 0.8408, 0.5695]], "relaxed_in": "r²SCAN+U (U = 2.4 eV on Ni)", "starting_structure": "a calculated one from the Alexandria database"}, "ground_state": {"method": "r²SCAN+U", "program": "dft", "energy_above_hull_meV_per_atom": 48}, "notes_on_the_results": {"notes": ["By their coarse meshes of k-points, the list's energies can be several meV off.", "This is the lowest state found from eight collinear starts. The list's distances and energies, per Ni, are from rougher runs with fewer k-points, on the structure relaxed from parallel spins. With the full k-points, and relaxed only where that promised a gain, the best other state lies 4.1 meV per Ni higher. The list leaves out further states, from +79 up.", "The electrons with a U may settle in several states, and this is the lowest that a search found in this cell. A run that starts from free atoms' orbitals, with high parallel spins, ends instead in an insulator with moments of 2.1 μB. That lies 24 meV per atom above the lowest state that a search of the orbitals finds, with both on a starting guess that a learned potential had relaxed and DFT hadn't.", "The ground state's Fermi level lies about 0.2 eV below a gap of about 2.3 eV, with 1 hole between them for every 16 atoms. It is a half-metal, with its gap in the minority spin.", "The crystal comes out as a metal with its U, which suits insulators: a U favours moments, and an order of charges or orbitals that would open a gap can be missed."]}}